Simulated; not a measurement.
{"formula": "MgGe2VO6", "space_group": "P2_1/c", "property": "electric field gradients and quadrupole couplings", "method": {"name": "r²SCAN+U (U = 1 eV on V)", "program": "dft", "known_error": "In our tests on 74 crystals, none a known magnet or with a U, 83 quadrupole couplings lay typically 10% from the measured ones, but small ones can be far off, and in four salts with nearly degenerate d orbitals Fe's Mössbauer splittings were mostly 1.6 to 3 times too large."}, "notes": ["The gradients are for atoms at rest. Vzz is the tensor's principal value of largest size. A coupling is the size of eQVzz/h, for the isotope's tabulated quadrupole moment Q (Stone, IAEA, INDC(NDS)-0833, 2021). A site's number counts its element's sites in the structure's order.", "The gradients are those of the magnetic state, whose order, uneven filling of the orbitals or slight distortion can give a site a gradient or an asymmetry that the structure's symmetry forbids. Where it makes a site's atoms differ, the largest is given. An NQR line leaves out the hyperfine field of that order, which would split it.", "The remaining notes are on the crystal's structure and ground state.", "In our tests on oxides, the gap in r²SCAN with a U missed measured ones by 0.5 eV on average, and was about as often too wide as too narrow.", "r²SCAN+U can choose the wrong magnetic order, or give one to a crystal that really has none."], "caution": "Some of these results are doubtful; see the notes after them.", "structure": {"cell": {"a": 9.835, "b": 9.068, "c": 5.356, "beta": 104.25}, "sites": [["Mg", "4e", 0.2418, 0.0125, 0.4472], ["Ge", "4e", 0.059, 0.1602, 0.8342], ["Ge", "4e", 0.4567, 0.1558, 0.2561], ["V", "4e", 0.246, 0.6617, 0.4561], ["O", "4e", 0.1123, 0.1788, 0.1811], ["O", "4e", 0.1243, 0.6571, 0.7419], ["O", "4e", 0.1407, 0.0149, 0.729], ["O", "4e", 0.3611, 0.6548, 0.17], ["O", "4e", 0.3704, 0.5094, 0.6996], ["O", "4e", 0.3876, 0.2063, 0.5247]], "relaxed_in": "r²SCAN+U (U = 1 eV on V)", "starting_structure": "a calculated one from the Materials Project"}, "values": {"sites": {"Mg": {"Vzz_1e21_V_per_m2": -2.06, "asymmetry": 0.06, "isotope": "25Mg", "quadrupole_coupling_size_MHz": 9.92, "highest_NQR_line_MHz": 2.98}, "Ge1": {"Vzz_1e21_V_per_m2": -10.7, "asymmetry": 0.31, "isotope": "73Ge", "quadrupole_coupling_size_MHz": 50.9, "highest_NQR_line_MHz": 8.42}, "Ge2": {"Vzz_1e21_V_per_m2": -8.94, "asymmetry": 0.78, "isotope": "73Ge", "quadrupole_coupling_size_MHz": 42.4, "highest_NQR_line_MHz": 6.7}, "V": {"Vzz_1e21_V_per_m2": 0.9, "asymmetry": 0.85, "Vzz_axis": "at 66° to its shortest bond (to O)", "isotope": "51V", "quadrupole_coupling_size_MHz": 1.13, "highest_NQR_line_MHz": 0.223}, "O1": {"Vzz_1e21_V_per_m2": -11.0, "asymmetry": 0.95, "isotope": "17O", "quadrupole_coupling_size_MHz": 6.81, "highest_NQR_line_MHz": 1.81}, "O2": {"Vzz_1e21_V_per_m2": 9.29, "asymmetry": 0.13, "isotope": "17O", "quadrupole_coupling_size_MHz": 5.75, "highest_NQR_line_MHz": 1.72}, "O3": {"Vzz_1e21_V_per_m2": 10.3, "asymmetry": 0.43, "isotope": "17O", "quadrupole_coupling_size_MHz": 6.4, "highest_NQR_line_MHz": 1.86}, "O4": {"Vzz_1e21_V_per_m2": 9.55, "asymmetry": 0.15, "isotope": "17O", "quadrupole_coupling_size_MHz": 5.91, "highest_NQR_line_MHz": 1.76}, "O5": {"Vzz_1e21_V_per_m2": 10.4, "asymmetry": 0.26, "isotope": "17O", "quadrupole_coupling_size_MHz": 6.44, "highest_NQR_line_MHz": 1.91}, "O6": {"Vzz_1e21_V_per_m2": -10.1, "asymmetry": 0.88, "isotope": "17O", "quadrupole_coupling_size_MHz": 6.26, "highest_NQR_line_MHz": 1.69}}}, "ground_state": {"method": "r²SCAN+U", "program": "dft", "energy_above_hull_meV_per_atom": 53, "magnetic_order": "antiferromagnetic"}, "notes_on_the_results": {"notes": ["By Löwdin's projections, V's d orbitals hold 3.57 electrons, and dxy + dx²−y² − (dxz + dyz)/2 − dz² is −0.03, with z along the axis of Vzz. These counts move charge from anions to cations, so they compare only between sites with like neighbours, and to about 0.03 electron. A positive imbalance makes Vzz more positive, but uneven p orbitals, which aren't counted, often outweigh it.", "Where the asymmetry is near 1, Vzz's sign and axis say little.", "The remaining notes are on the crystal's structure and ground state.", "Another structure of this formula, one from the Materials Project in space group C2/c, lies 12 meV per atom below the crystal."]}, "run_times": {"this_property": ["r²SCAN+U single point with electric field gradients (40 atoms, 84 k-points, spin-polarised): 2.1 min on 16 vCPUs (Intel Xeon).", "r²SCAN+U single point (40 atoms, 84 k-points, spin-polarised): 2.0 min on 16 vCPUs (AMD EPYC).", "Together these used 65 vCPU-minutes."]}}